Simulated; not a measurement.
{"formula": "Cu2AuGe", "space_group": "Pnma", "property": "orbital make-up of the electronic states", "method": {"name": "r²SCAN, with Löwdin's projections of the states", "program": "our DFT code", "known_error": "In our tests on 61 crystals, our DFT code and VASP agreed within 0.05 eV on a centre and 1 point on a share nine times in ten, but another choice of orbitals often changes a share by 10 to 60% of itself, and typically moves a centre by 0.1 eV, or by 0.3 for an early metal's d and 0.7 for a metal's p."}, "notes": ["Our DFT code projects the states on free atoms' orbitals, made orthogonal by Löwdin's method, and our own script averages over energy, so counts and shares are approximate.", "A shell's centre is the mean energy of the middle 80% of its filled states, over all its element's atoms, and its marks are the means around their 10% and 90% points. Its count includes its share of the bonds, so a formally empty shell has one too.", "Energies are from the Fermi level, and states are counted down to −12 eV, or −17 for Ge 4s and Ge 4p. A shell may have gaps between its marks, so its centre is a mean and needn't be a level. Weight in a distant band can pull a mark far out, and the centre too.", "Densities of states are of both spins, and are converged to about 5%, except beside narrow peaks and in dips. Those at the Fermi level are averaged over about 0.1 eV, so beside a steep edge they take in its tail.", "The rest of the states lies in shells that aren't named, such as most elements' outer s, or in no orbital, as between the atoms. Most metals' empty p shells aren't projected on, so their neighbours' counts and shares take in part of that weight.", "These states are calculated without spin–orbit coupling, which would split Au 5d."], "structure": {"cell": {"a": 5.109, "b": 4.308, "c": 10.582}, "sites": [["Cu", "4c", 0.0371, 0.25, 0.0708], ["Cu", "4c", 0.1332, 0.25, 0.8192], ["Au", "4c", 0.0368, 0.25, 0.3267], ["Ge", "4c", 0.183, 0.25, 0.5783]], "relaxed_in": "r²SCAN", "starting_structure": "a calculated one from the Alexandria database"}, "values": {"filled_shells": {"Cu 3d": {"electrons_per_atom": 9.8, "centre_eV": -3.11, "lower_mark_eV": -4.6, "upper_mark_eV": -2.1}, "Au 5d": {"electrons_per_atom": 9.6, "centre_eV": -5.23, "lower_mark_eV": -6.6, "upper_mark_eV": -2.9}, "Ge 4s": {"electrons_per_atom": 1.7, "centre_eV": -8.71, "lower_mark_eV": -11.3, "upper_mark_eV": -1.5}, "Ge 4p": {"electrons_per_atom": 3.1, "centre_eV": -4.2, "lower_mark_eV": -7.3, "upper_mark_eV": -0.7}}, "states_at_the_fermi_level_per_eV_per_atom": 0.26, "mean_states_per_eV_per_atom_in_ranges_from_the_fermi_level": {"−1.5 to 0 eV": 0.37, "−0.3 to 0 eV": 0.3, "0 to 0.3 eV": 0.25, "0 to 1.5 eV": 0.26}, "shares_at_the_fermi_level_percent": {"Ge 4p": 36, "Cu 3d": 17, "Au 5d": 8, "Ge 4s": 7, "the rest": 31}, "states_at_the_fermi_level_per_eV_per_atom_of_its_element": {"Cu 3d": 0.09, "Au 5d": 0.089, "Ge 4s": 0.077, "Ge 4p": 0.38}}, "ground_state": {"method": "r²SCAN", "program": "our DFT code", "energy_above_hull_meV_per_atom": 104, "magnetic_order": "none"}, "notes_on_the_results": {"notes": ["Within 1.5 eV of the Fermi level the density of states, per eV and atom and averaged over about 0.1 eV, is highest (0.48) at the lower end of that range. Within 1.5 eV of the Fermi level it is lowest (0.22) at +0.55 eV."]}, "run_times": {"this_property": ["Our DFT code, r²SCAN single point with density of states (16 atoms, 224 k-points, 1,365-point k-mesh for the density of states): 2.8 min on 16 vCPUs (Intel Xeon)."]}}